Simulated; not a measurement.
{"formula": "MgBi", "space_group": "P2_12_12_1", "property": "orbital make-up of the electronic states", "method": {"name": "r²SCAN+rVV10, with Löwdin's projections of the states", "program": "our DFT code", "known_error": "In our tests on 61 crystals, our DFT code and VASP agreed within 0.05 eV on a centre and 1 point on a share nine times in ten, but another choice of orbitals often changes a share by 10 to 60% of itself, and typically moves a centre by 0.1 eV, or by 0.3 for an early metal's d and 0.7 for a metal's p."}, "notes": ["Our DFT code projects the states on free atoms' orbitals, made orthogonal by Löwdin's method, and our own script averages over energy, so counts and shares are approximate.", "A shell's centre is the mean energy of the middle 80% of its filled states, over all its element's atoms, and its marks are the means around their 10% and 90% points. Its count includes its share of the bonds, so a formally empty shell has one too.", "Energies are from the valence-band top, and states are counted down to −17 eV. A shell may have gaps between its marks, so its centre is a mean and needn't be a level. Weight in a distant band can pull a mark far out, and the centre too.", "The shares of the highest filled and the lowest empty state are means over any states that are degenerate with them. Those within 0.3 eV can differ, since a flatter band nearby can outweigh that state.", "The rest of the states lies in shells that aren't named, such as most elements' outer s, or in no orbital, as between the atoms. Most metals' empty p shells aren't projected on, so their neighbours' counts and shares take in part of that weight.", "These states are calculated without spin–orbit coupling, which would split Bi 6p, and could mix or swap the make-up of the band edges.", "The remaining notes are on the crystal's structure and ground state.", "Without spin–orbit coupling, the gap in r²SCAN+rVV10 of a compound of Pb, Bi or Po can be far wider than the real one, as it is in PbTe and Bi₂Te₃.", "With spin–orbit coupling a gap in r²SCAN+rVV10 is usually too narrow, so it needn't be nearer the real one than the gap without."], "caution": "The crystal's structure or ground state is in some doubt; see the notes after the results.", "structure": {"cell": {"a": 5.027, "b": 8.038, "c": 11.766}, "sites": [["Mg", "4a", 0.0637, 0.1554, 0.0632], ["Mg", "4a", 0.1483, 0.2812, 0.3336], ["Bi", "4a", 0.08, 0.5146, 0.0105], ["Bi", "4a", 0.1726, 0.0391, 0.7413]], "relaxed_in": "r²SCAN+rVV10", "starting_structure": "a calculated one from the Alexandria database"}, "values": {"filled_shells": {"Bi 6s": {"electrons_per_atom": 1.9, "centre_eV": -10.66, "lower_mark_eV": -11.6, "upper_mark_eV": -7.5}, "Bi 6p": {"electrons_per_atom": 4.2, "centre_eV": -2.18, "lower_mark_eV": -4.2, "upper_mark_eV": -0.6}}, "shares_within_0.3_eV_of_the_valence_band_top_percent": {"Bi 6p": 89, "Bi 6s": 1, "the rest": 9}, "shares_within_0.3_eV_of_the_conduction_band_bottom_percent": {"Bi 6p": 60, "Bi 6s": 12, "the rest": 27}, "shares_of_the_highest_filled_state_percent": {"Bi 6p": 89, "Bi 6s": 1, "the rest": 10}, "shares_of_the_lowest_empty_state_percent": {"Bi 6p": 52, "Bi 6s": 17, "the rest": 31}}, "ground_state": {"method": "r²SCAN+rVV10", "program": "our DFT code", "energy_above_hull_meV_per_atom": 71, "magnetic_order": "none"}, "notes_on_the_results": {"notes": ["The remaining notes are on the crystal's structure and ground state.", "Learned potentials relaxed some other structures of this formula and put them higher, and DFT didn't calculate them, so one may still be lower."]}, "run_times": {"this_property": ["Our DFT code, r²SCAN+rVV10 single point with density of states (16 atoms, 72 k-points, 385-point k-mesh for the density of states): 2.8 min on 16 vCPUs (Intel Xeon)."]}}